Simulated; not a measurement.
{"formula": "C18H16Cl2N4O2S2", "space_group": "P-1", "property": "spin–orbit splittings at the band edges", "method": {"name": "r²SCAN with spin–orbit coupling", "program": "dft", "known_error": "In our tests on 11 semiconductors with no atom heavier than tellurium, r²SCAN's split-off energies were typically 5% under the measured ones (in Carrier and Wei, arXiv:cond-mat/0403409), while its gaps are usually too narrow, and its spin splittings have had only one test against measurement (Sakano et al., arXiv:1205.3005)."}, "notes": ["The bands, and so the gap, were made self-consistent with spin–orbit coupling, with no atom moved.", "The crystal has an inversion, which with time reversal keeps every level twofold, so no band's spins are split.", "Coordinates of k are in the reciprocal axes of the conventional cell.", "The remaining notes are on the crystal's structure and ground state.", "In a crystal of molecules, the gap in r²SCAN+rVV10 was typically 35 to 45% narrower than by G₀W₀ in our tests."], "structure": {"cell": {"a": 5.954, "b": 8.637, "c": 8.967, "alpha": 89.29, "beta": 92.21, "gamma": 94.24}, "sites": [["C", "2i", 0.0138, 0.3044, 0.1186], ["C", "2i", 0.0455, 0.9322, 0.5452], ["C", "2i", 0.0515, 0.8015, 0.9924], ["C", "2i", 0.0565, 0.4804, 0.7155], ["C", "2i", 0.1414, 0.6008, 0.8239], ["C", "2i", 0.1969, 0.2955, 0.5367], ["C", "2i", 0.274, 0.811, 0.0468], ["C", "2i", 0.3645, 0.6133, 0.8791], ["C", "2i", 0.4303, 0.7176, 0.9915], ["H", "2i", 0.033, 0.0767, 0.3468], ["H", "2i", 0.0678, 0.1243, 0.9628], ["H", "2i", 0.1269, 0.7429, 0.4095], ["H", "2i", 0.1851, 0.3132, 0.1646], ["H", "2i", 0.2277, 0.9517, 0.562], ["H", "2i", 0.3655, 0.4916, 0.6173], ["H", "2i", 0.3991, 0.2749, 0.9619], ["H", "2i", 0.4873, 0.5391, 0.8383], ["O", "2i", 0.1421, 0.5696, 0.2908], ["N", "2i", -0.0014, 0.2133, 0.533], ["N", "2i", 0.2173, 0.4254, 0.6268], ["S", "2i", 0.4211, 0.2519, 0.4416], ["Cl", "2i", 0.3584, 0.9412, 0.1866]], "relaxed_in": "r²SCAN+rVV10", "starting_structure": "a measured one from the Crystallography Open Database"}, "values": {"r²SCAN_gap_without_the_coupling_eV": 2.55, "r²SCAN_gap_with_the_coupling_eV": 2.55, "valence_top_at": "near k = (0.04, −0.04, 0.17)", "conduction_bottom_at": "zone-boundary point k = (−0.5, 0.5, 0.5)", "valence_spin_splitting_meV": 0, "valence_spin_splitting_coefficient_α_eV_Å": 0, "conduction_spin_splitting_meV": 0, "conduction_spin_splitting_coefficient_α_eV_Å": 0}, "ground_state": {"method": "r²SCAN+rVV10", "program": "dft", "energy_above_hull_meV_per_atom": 242, "magnetic_order": "none"}, "notes_on_the_results": {"notes": ["Without the coupling, neither edge is a threefold level that lies clear of the other bands, so no split-off energy is given.", "The remaining notes are on the crystal's structure and ground state.", "Its volume ends 6% smaller than in the measured structure from which it began. The calculation leaves out thermal and zero-point expansion."]}, "run_times": {"this_property": ["r²SCAN single point, 2 runs (44 atoms): 13 s (90 k-points) and 16 s (24 k-points) on 16 vCPUs.", "r²SCAN single point with band energies, 3 runs (44 atoms, 24 k-points): from 13 s (bands at 45 k-points) to 16 s (bands at 89 k-points) on 16 vCPUs, summing to 44 s.", "r²SCAN+SOC single point with band energies (44 atoms, 24 k-points, with a search for the band edges over many further k-points): 19 s on 16 vCPUs (AMD EPYC).", "Together these used 25 vCPU-minutes."]}}